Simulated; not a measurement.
{"formula": "Ag8GeS6", "space_group": "Pna2_1", "property": "relaxed structure and ground state", "method": {"name": "LAK", "program": "VASP 6.6.1", "in_general": "The crystal is relaxed with density functional theory in VASP, a plane-wave PAW code, using LAK, a meta-GGA functional, with spin. DFT starts from a learned potential's guess (PET-MAD or PET-OMat) where that lies near the starting structure, and from the starting structure too where the guess goes far. A few collinear magnetic orders are tried wherever a moment survives, and the relaxation keeps the starting symmetry unless such an order lowers it. All this is at 0 K, for perfectly ordered crystals, without zero-point energy, spin–orbit coupling, a Hubbard U or long-range dispersion forces. VASP gives the energies, forces and stresses, and our own optimiser moves the atoms and the cell, with the stress corrected for the finite cutoff."}, "caution": "Some of these results are doubtful; see the notes after them.", "values": {"volume_Å3_per_atom": 21.99, "density_g_per_cm3": 5.68, "formation_energy_eV_per_atom": -0.316, "band_gap_eV": 1.19, "least_direct_gap_eV": 1.19, "magnetic_order": "none"}, "structure": {"cell": {"a": 15.609, "b": 7.75, "c": 10.905}, "sites": [["Ag", "4a", 0.0129, 0.0112, 0], ["Ag", "4a", 0.0589, 0.2321, 0.2242], ["Ag", "4a", 0.0707, 0.5543, 0.9126], ["Ag", "4a", 0.0915, 0.6086, 0.5763], ["Ag", "4a", 0.1288, 0.2438, 0.7589], ["Ag", "4a", 0.2263, -0.0077, 0.9737], ["Ag", "4a", 0.2306, 0.8768, 0.5815], ["Ag", "4a", 0.2415, 0.6259, 0.8002], ["Ge", "4a", 0.1232, 0.7304, 0.2383], ["S", "4a", 0.0067, 0.7274, 0.1192], ["S", "4a", 0.1138, 0.803, 0.7575], ["S", "4a", 0.1238, 0.2553, -0.004], ["S", "4a", 0.1199, 0.4975, 0.3606], ["S", "4a", 0.1269, 0.9662, 0.3592], ["S", "4a", 0.239, 0.7229, 0.1185]], "relaxed_in": "LAK", "starting_structure": "a measured one from the Crystallography Open Database", "before_relaxation": {"space_group": "Pna2_1", "cell": {"a": 15.149, "b": 7.476, "c": 10.589}, "sites": [["Ag", "4a", 0.0169, 0.0104, 0], ["Ag", "4a", 0.0622, 0.2257, 0.2348], ["Ag", "4a", 0.0677, 0.5617, 0.9165], ["Ag", "4a", 0.0813, 0.5908, 0.5939], ["Ag", "4a", 0.127, 0.2231, 0.7741], ["Ag", "4a", 0.2237, 0, 0.9797], ["Ag", "4a", 0.2273, 0.8842, 0.5822], ["Ag", "4a", 0.2412, 0.6277, 0.8034], ["Ge", "4a", 0.1243, 0.7285, 0.2495], ["S", "4a", 0.0046, 0.73, 0.1295], ["S", "4a", 0.1136, 0.8131, 0.763], ["S", "4a", 0.1224, 0.2668, 0.009], ["S", "4a", 0.1225, 0.49, 0.3725], ["S", "4a", 0.1274, 0.9684, 0.3741], ["S", "4a", 0.2418, 0.7335, 0.1275]]}}, "measured": ["Measured at an unlisted temperature: a = 15.149 Å, b = 7.476 Å and c = 10.589 Å (Eulenberger, Monatshefte für Chemie - Chemical Monthly, 1977; COD 9009692). The relaxed volume is 10.0% larger. In the measured cell, the relaxed fractional coordinates put every atom within 0.23 Å of its measured place. One Ag atom's 3 nearest Ag in the measured crystal lie at a mean of 3.14 Å, and in the relaxed one the same atoms lie at a mean of 3.34 Å. Either the calculation or the measurement may be at fault, since published coordinates are often much less sure than the cell."], "notes_on_the_results": {"notes": ["Relaxed Ag₈GeS₆: space group Pna2_1, 60 atoms in the primitive cell, 21.99 Å³ per atom, 5.68 g/cm³", "Neighbours: Ag1 has 3 S (2 at 2.56 and 1 at 2.67 Å) and 2 Ag at 3.07 and 3.35 Å [AgS₃, flat, with angles of 108, 120 and 132°]. Ag2 has 4 S at 2.69 to 2.75 Å and 4 Ag (1 at 3.07, 1 at 3.10 and 2 at 3.33 Å) [AgS₄ tetrahedron, angles 98 to 120°]. Ag3 has 4 S at 2.62 to 3.06 Å and 4 Ag at 2.99 to 3.34 Å. Ag4 has 3 S (1 at 2.51, 1 at 2.54 and 1 at 3.06 Å, the nearest two 155° apart) and 7 Ag at 3.01 to 3.51 Å [2 more S at 3.63 to 3.69 Å]. Ag5 has 3 S (1 at 2.57, 1 at 2.59 and 1 at 2.62 Å) and 1 Ag at 3.07 Å [AgS₃ trigonal plane]. Ag6 has 4 S (3 at 2.60 to 2.70 and 1 at 3.29 Å) and 5 Ag at 3.19 to 3.42 Å. Ag7 has 4 S at 2.63 to 3.00 Å and 3 Ag (1 at 3.01, 1 at 3.08 and 1 at 3.27 Å) [AgS₄, with angles of 89, 103, 105 and 139°]. Ag8 has 2 S at 2.46 and 2.48 Å (175° apart) and 6 Ag at 2.99 to 3.47 Å. Ge has 4 S (1 at 2.23, 2 at 2.24 and 1 at 2.25 Å) [GeS₄ tetrahedron]. S1 and S5 have 1 Ge at 2.24 to 2.25 Å and 4 Ag at 2.48 to 3.06 Å. S2 has 6 Ag (5 at 2.46 to 2.73 and 1 at 3.29 Å). S3 has 6 Ag at 2.56 to 2.69 Å. S4 has 1 Ge at 2.24 Å and 4 Ag (3 at 2.54 to 2.71 and 1 at 3.06 Å). S6 has 1 Ge at 2.23 Å and 3 Ag (1 at 2.57, 1 at 2.63 and 1 at 2.75 Å). The shortest Ag–Ge distance is 3.78 Å.", "This relaxation began from a learned potential's guess, far from the starting structure, from which the calculation couldn't be completed.", "Formation energy: −0.316 eV per atom, from fcc Ag (space group Fm-3m), Ge (space group Fd-3m) and orthorhombic S₈ (space group Fddd).", "Magnetism: no moments survive from a start with parallel spins.", "Band gap (LAK): 1.19 eV, direct, at Γ."]}, "run_times": {"this_calculation": ["The learned potential PET-MAD, first guess at the structure, which DFT may not use (60 atoms): 21 s on 4 vCPUs (AMD EPYC).", "VASP, LAK single point, 3 runs (60 atoms): from 28 min (4 k-points, spin-polarised, light settings) to 55 min (16 k-points) on 16 vCPUs, summing to 2.0 h.", "The learned potential PET-OMat, finite-difference Hessian to precondition DFT's relaxation, 3 runs (60 atoms): 22 to 31 s each on 4 vCPUs (AMD EPYC), summing to 77 s.", "VASP, LAK relaxation (60 atoms, 4 k-points, 21 steps): 5.3 h on 16 vCPUs (AMD EPYC).", "VASP, LAK relaxation, unconverged (60 atoms, 4 k-points, 26 steps): 5.7 h on 16 vCPUs (AMD EPYC).", "VASP, LAK relaxation, unfinished (60 atoms, 4 k-points): 6.0 h on 16 vCPUs (Intel Xeon).", "VASP, LAK single point with band energies (60 atoms, 12 k-points, bands at 57 k-points): 3.4 h on 16 vCPUs (Intel Xeon).", "Together these used 358 vCPU-hours."]}}